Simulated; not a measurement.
{"formula": "Y2NiIn", "space_group": "P4/mmm", "property": "relaxed structure and formation energy", "method": {"name": "r²SCAN", "program": "dft", "known_error": "On alloys and other crystals with few anions or none in our tests, it missed measured formation enthalpies by 0.05 eV per atom and volumes by 1.5% on average. Its competing phases and elements may have used any of our builds. Put on one zero, their energies agreed within 0.13 meV per atom in nine of ten, but about one magnetic run in fifty ended in another state."}, "notes": ["A learned potential took the relaxation's first steps, and DFT finished it. No distortion of lower symmetry was looked for, except any that an order of spins or orbitals brings, so the crystal may be unstable against one.", "The hull is built from a list of measured and predicted phases of these elements, in the same method. Most of those were relaxed by a learned potential and then loosely by DFT, which in a few left the potential's cell as it was.", "In our tests the cohesive energies of 22 transition metals missed by 0.4 eV per atom on average, and a compound carries its elements' errors in proportion.", "The states at the Fermi level are averaged over about 0.1 eV.", "The formation energy is relative to hcp Y (ferromagnetic in r²SCAN, unlike the real metal; the moments lower that metal by about 40 meV per Y atom), ferromagnetic fcc Ni and tetragonal In.", "Our list of phases has no other structure of this formula, so none was compared."], "values": {"formation_energy_eV_per_atom": -0.467, "energy_above_hull_meV_per_atom": 65, "cohesive_energy_eV_per_atom": 4.29, "band_gap_eV": 0.0, "states_at_fermi_level_per_eV_per_atom": 0.52, "unenhanced_sommerfeld_coefficient_mJ_per_K2_per_mol_of_atoms": 1.24, "density_g_per_cm3": 6.39, "volume_Å3_per_atom": 22.83, "magnetic_order": "none", "dimensions_of_bonding": 3, "is_polar": false, "nearest_neighbours_Å": {"Y–Ni": 2.93, "Y–In": 3.29}, "neighbours": {"Y": "4 Ni at 2.93 Å, 5 Y (1 at 3.27 and 4 at 3.44 Å) and 4 In at 3.29 Å", "Ni": "8 Y at 2.93 Å [cube]", "In": "8 Y at 3.29 Å and 4 In at 3.44 Å"}, "shortest_distances_of_other_pairs_Å": {"Ni–Ni": 3.44, "Ni–In": 3.85}, "lowest_mixture_of_other_formulas": [{"formula": "Y3In2", "space_group": "I4/mcm", "share_of_atoms": 0.417, "formation_energy_eV_per_atom": -0.592, "structure_is_by_analogy": true}, {"formula": "Y2Ni2In", "space_group": "Cmmm", "share_of_atoms": 0.417, "formation_energy_eV_per_atom": -0.537, "structure_is_from": "the Materials Project"}, {"formula": "YNi", "space_group": "Pnma", "share_of_atoms": 0.167, "formation_energy_eV_per_atom": -0.374, "structure_is_from": "the Materials Project"}], "energy_above_that_mixture_meV_per_atom": 65}, "structure": {"cell": {"a": 3.442, "c": 7.705}, "sites": [["Y", "2g", 0, 0, 0.2123], ["Ni", "1c", 0.5, 0.5, 0], ["In", "1d", 0.5, 0.5, 0.5]], "relaxed_in": "r²SCAN", "before_relaxation": {"source": "a calculated one from the Alexandria database", "space_group": "P4/mmm", "cell": {"a": 3.468, "c": 7.7}, "sites": [["Y", "2g", 0, 0, 0.2152], ["Ni", "1c", 0.5, 0.5, 0], ["In", "1d", 0.5, 0.5, 0.5]]}}, "notes_on_the_results": {"notes": ["No lower state came from starting with parallel or opposed spins."]}, "run_times": {"relaxation_and_ground_state": ["The learned potential PET-OMat, first guess at the structure, which DFT may not use (4 atoms): 8 s on 4 vCPUs (Intel Xeon).", "r²SCAN single point, 11 runs: from 5 s (4 atoms, 384 k-points, light settings) to 32 s (8 atoms, 192 k-points, spin-polarised, light settings) on 4 vCPUs, summing to 2.4 min.", "r²SCAN relaxation (4 atoms, 432 k-points, 5 steps): 14 s on 4 vCPUs (Intel Xeon).", "r²SCAN relaxation (4 atoms, 2,352 k-points, 6 steps): 7 s on 16 vCPUs (AMD EPYC).", "r²SCAN single point with band energies (4 atoms, 486 k-points, bands at 234 k-points): 14 s on 4 vCPUs (Intel Xeon).", "Together these used 14 vCPU-minutes."]}}